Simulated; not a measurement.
{"fragment": "I", "formula": "I", "covered_by": "I*, 10 in the cell, or 7.3 a nm²", "face": "γ-TiAl(110)", "about": "Part of a network of reactions for the thermal atomic layer deposition of TiAl on itself. The slab was cut from the crystal at rev-vdW-DF2's lattice (a = 2.808, c = 4.064 Å), and is 8.4 Å thick, with its lowest 57% of atoms held and Al outermost. Its indices are those of the usual four-atom cell, whose a is √2 times that one. In rev-vdW-DF2 it had the lowest surface energy, by only 1 to 3%, of 8 endings of 5 low-index faces that aren't polar, each in its smallest cell, at chemical potentials midway between those of the film's equilibria with its two neighbouring solids. In rev-vdW-DF2's tests of this slab with Cl, CO and an adatom, a finer k-mesh than the energies' moved an energy of adsorption by up to 0.02 eV (1.3%), a wider cell (where the site was the same) by 0.02 eV (1.4%), and more held layers by 0.09 eV (6.0%), where the percentages are of those energies' mean size. The film is taken to be this form of the crystal, though it may grow in another, or be amorphous. The clean slab has no moment in rev-vdW-DF2, but r²SCAN+rVV10 has a magnetic state that is 5 meV an atom lower, which isn't used.", "method": "Plane-wave PAW DFT in our DFT code. rev-vdW-DF2 made the structures and vibrations, from starts that learned potentials proposed, and r²SCAN+rVV10, optB88-vdW and RPBE are single points on those structures. optB88-vdW is close kin to rev-vdW-DF2, so their agreement shows little. RPBE has no dispersion, so it binds large fragments too weakly, to the slab and to each other. A star marks what is adsorbed. Energies are electronic, with no zero-point energy unless they say so. PET-MAD ran with D3 dispersion. The slab is Al48Ti36, with its lowest 48 atoms held, in a cell of 1.37 nm² by 25 Å, with a dipole correction. Its k-mesh is 2×2 shifted for structures and 3×3 for energies, which are extrapolated from a Gaussian smearing of 0.2 eV. Each energy had a search for lower electronic states. rev-vdW-DF2's also tested for a magnet, and the other methods have spin only where it found one. In a bond or a structure the slab's atoms are marked (s) and the layer's (l), and z is from the slab's highest atom under the layer alone. Atoms count as bonded within 1.22 times the sum of their covalent radii plus 0.1 Å, and hollows of different stacking aren't told apart. Wavenumbers are with the slab held still, so by the reduced mass the stretch of a bond to one of its atoms is too low, by up to about half where that atom is much the lighter. The layer is held still too, so the stretch of a heavy atom's bond to one of its light atoms can be several times too low. The layer's copies are spectators, and whatever the equation names is added to them. Every structure has that same count, which stay whole on the slab but are arranged anew, and its energy is taken against the layer alone, as its own search arranged it, which needn't be the lowest way. What is added can squeeze the spectators into the rest of a small cell, which can cost more than on a wide face at this coverage. Only a metal atom that is added, bare or in a complex, may bond to spectators, and not if one of its ligands is their like. Any other bond to one counts as another species, and so as another step. Whether such a layer would form, or last at a process's temperature, isn't tested here.", "the_layer_alone_in_rev-vdW-DF2": {"copies_by_their_bonds": {"I to 1 Al": 4, "I to 2 Al": 4, "I to 1 Al and 2 Ti": 1, "I to 2 Al and 2 Ti": 1}, "it_rebuilds_the_face": "It moves atoms of the slab by up to about 1.8 Å."}, "known_errors": ["Against 9 binding energies of H, O and small molecules on Ru, Rh and Ir, derived from measurements, the mean absolute error was 0.33 eV (29% of the mean size) in rev-vdW-DF2, 0.49 (43%) in r²SCAN+rVV10, 0.33 (29%) in optB88-vdW and 0.29 (25%) in RPBE. In rev-vdW-DF2, all of them were too strong. RPBE's error is mostly that of NH₃ and two alkanes, which it binds too weakly or not at all. In rev-vdW-DF2, 7 differences between them of over 0.2 eV (0.61 on average) were 25% off, and 100% had the right sign. So rev-vdW-DF2 missed our pass mark (0.2 eV and 25%, with differences under 50% off and 85% right in sign). Trends between faces are barely tested. No measured case had a halogen, a precursor or a large ligand, or was on Mo or a compound.", "That check is of clean faces. Among spectators only two values were checked, water's binding among O on Ru and CO's barrier to burning among O on Rh (with 0.44 of a layer, against the measured 0.5), and the mean absolute error was 0.18 eV (20% of the mean size) in rev-vdW-DF2, 0.33 (37%) in r²SCAN+rVV10, 0.18 (21%) in optB88-vdW and 0.27 (30%) in RPBE. These are too few for a pass.", "A lower arrangement may exist. A fragment that is no step's reactant has seldom had such a start.", "Of 161 random states and tops on covered faces, a search twice as long from another seed found one lower by over 0.1 eV for 29 (18%), by 1.12 eV at most, and only a higher one for 25. It found one for 1 of the 2 that had none.", "In 14 random cases with no spin in the narrower cells, VASP's r²SCAN+rVV10 gave the saddles' heights over their two ends within 0.008 eV of this program's on average (1.0% of their mean size), and 0.04 eV at worst."], "search": "The learned potential PET-MAD relaxed 124 starts, and then 64 changes to the lowest. Some were set aside, as one of the slab's atoms left its site (29 starts); it bonded to a spectator (9 starts); a spectator rose out of contact with the slab (2 starts). Another learned potential relaxed the lowest again. DFT relaxed 5 of the proposed structures.", "reaction": "I(g) → I*", "its_energy_eV": {"covered": {"rev-vdW-DF2": -2.12, "r²SCAN+rVV10": -2.24, "optB88-vdW": -1.83, "RPBE": -1.07, "range": "1.17 eV, 64% of their mean size (0.41 eV without RPBE)", "signs": "agree"}, "clean": {"rev-vdW-DF2": -2.59, "r²SCAN+rVV10": -2.6, "optB88-vdW": -2.6, "RPBE": -2.19}}, "rise_from_the_clean_face_eV": {"rev-vdW-DF2": 0.47, "r²SCAN+rVV10": 0.36, "optB88-vdW": 0.78, "RPBE": 1.12, "range": "0.76 eV, 111% of their mean size (0.42 eV without RPBE)", "signs": "agree"}, "in_rev-vdW-DF2": {"bonded": "I to 2 Al and 1 Ti", "bonded_on_the_clean_face": "I to 2 Al", "bonds_to_the_slab_Å": {"I1–Al(s)": [2.74, 2.74], "I1–Ti(s)": [3.13]}, "bader_charge_e": -0.68, "work_function_eV": {"the_layer_alone": 5.17, "with_it": 4.83}, "wavenumbers_cm-1": "70 90 116", "to_the_nearest_spectators_Å": ["I1–I(l) 3.58", "I1–I(l) 3.67", "I1–I(l) 3.72"], "structure_Å": "I1 0.00 0.00 0.67; Ti(s) 0.97 -0.15 -2.31; Al(s) -1.11 -1.71 -1.17; Al(s) -0.99 1.66 -1.28; I(l) -3.44 0.88 0.26; I(l) 2.40 -2.64 1.52; I(l) 0.84 3.54 -0.10"}, "notes_on_the_results": {"doubts": ["I*, with the layer, moves an atom of the slab by about 2.23 Å, so it doesn't simply lie on the face as that was cut."]}, "run_times": ["a search for a fragment's layers with the learned potential PET-MAD (98 atoms): 3,513 s on 16 vCPUs (AMD EPYC).", "anneals by molecular dynamics, and relaxations with a learned potential, and not DFT (94 atoms): 126 s on one shared H100.", "relaxations with a learned potential, and not DFT, 2 runs (94 to 95 atoms): 1 to 2 s each on one shared H100.", "rev-vdW-DF2 relaxation of a slab in our DFT code, 10 runs (94 to 95 atoms): 77 to 349 s each on 16 vCPUs (AMD EPYC, Intel Xeon).", "rev-vdW-DF2 single point on a slab in our DFT code, with a search for lower electronic states, 3 runs (94 to 95 atoms): 52 to 495 s each on 16 vCPUs (AMD EPYC, Intel Xeon).", "a search for a fragment's poses with the learned potential PET-MAD (85 atoms): 46 s on 16 vCPUs (Intel Xeon).", "a search for a fragment's poses among spectators with the learned potential PET-MAD (95 atoms): 701 s on 16 vCPUs (AMD EPYC).", "r²SCAN+rVV10 single point on a slab in our DFT code, with a search for lower electronic states, 2 runs (94 to 95 atoms): 155 to 165 s each on 16 vCPUs (AMD EPYC).", "optB88-vdW single point on a slab in our DFT code, with a search for lower electronic states, 2 runs (94 to 95 atoms): 85 to 86 s each on 16 vCPUs (AMD EPYC, Intel Xeon).", "RPBE single point on a slab in our DFT code, with a search for lower electronic states, 2 runs (94 to 95 atoms): 60 to 132 s each on 16 vCPUs (AMD EPYC, Intel Xeon).", "rev-vdW-DF2 force constants of an adsorbate by finite differences in our DFT code (95 atoms): 114 s on 16 vCPUs (Intel Xeon)."]}